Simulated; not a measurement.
{"material": "amorphous Hf₈₂W₁₈ oxide", "family": "optical oxide films and glasses", "design": {"base": "Hf", "second": "W", "second_percent": 18, "third": null, "third_percent": 0, "fourth": null, "fourth_percent": 0}, "nominal_atomic_percent": {"Hf": 25.79, "O": 68.55, "W": 5.66}, "method": "One cell of this glass, which learned potentials quenched from the melt and DFT then relaxed. One cell's values scatter about the glass's. Springs kept the hot anions from pairing. So fast a quench leaves more disorder than a real glass has, and the composition may really crystallise or unmix. VASP then calculated the cells in r²SCAN+rVV10 at one k-point, without spin. A cell counts as relaxed if no force is over 0.15 eV/Å. A learned potential proposes how the ions follow a strain or a field, and directions in which it slides are pinned. That can leave one cell's modulus a fifth too high. The moduli are Voigt's averages, an upper bound. Neighbours are counted within 1.32 times the cation's usual distance to its three nearest anions, and their means are over the cations. The mean bond length averages each kind of bond's median. The formation energy is from the elements' crystals and molecules, whose runs had their own cutoff and k-meshes, with no correction. The electrons' responses are plain r²SCAN's. The spectrum is of independent electrons on a finer mesh, with the empty bands raised by HSE06's shift. Tauc's line is fitted where α is 30,000 to 200,000 per cm, and no gap is given where it ends well below the cells' lowest transitions. The index is at 633 nm, from ε∞ in a finite field, with that spectrum's dispersion.", "check_against_measurements": {"summary": "Against measurements on dense films and bulk glasses of oxides and oxynitrides, this method's mean error, and its root-mean-square error in a change, were: density 1% low and 5% (45 cases); Young's modulus 18% low and 21% (29 cases); index 1% high and 3% (34 cases); dielectric constant κ 3% low and 37% (76 cases); Tauc gap 13% low and 23% (31 cases, and 1 with no value). Over amorphous materials of all sorts, they were 1% high and 2% for 50 bond lengths, and 1% high and 13% for 53 coordination numbers. No formation energy or thermal conductivity was compared.", "properties": {"density": {"bar": "met", "least_change_taken_as_resolved": "12%"}, "Young's modulus": {"bar": "missed, with an error in a change of 21% (23% among films), against a bar of 11% and 64% for predicting no change", "least_change_taken_as_resolved": "26%"}, "refractive index": {"bar": "missed, with an error in a change of 4.1% among films, against a bar of 3.5% and 19% for predicting no change", "least_change_taken_as_resolved": "7%"}, "dielectric constant κ": {"bar": "missed, with an error in a change of 37% (45% among films), against a bar of 15% and 90% for predicting no change", "least_change_taken_as_resolved": "57%"}, "Tauc gap": {"bar": "missed, with an error in a change of 23%, against a bar of 9% and 39% for predicting no change", "least_change_taken_as_resolved": "26%"}, "mean bond length": {"bar": "missed, with an error in a change of 2.7% among films, against a bar of 2% and 22% for predicting no change", "least_change_taken_as_resolved": "4%"}, "mean coordination number": {"bar": "missed, with an error in a change of 13% (15% among films), against a bar of 10% and 69% for predicting no change", "least_change_taken_as_resolved": "17%"}}}, "atoms_in_the_cell": {"Hf": 26, "O": 67, "W": 5}, "density_g_per_cm3": 8.106, "youngs_modulus_gpa": 87.431, "mean_coordination": 6.065, "mean_bond_length_angstrom": 2.062, "formation_energy_ev_per_atom": -3.367, "bulk_modulus_gpa": 70.861, "shear_modulus_gpa": 33.774, "failures": [], "structure_from_the_learned_potential": {"cubic_cell_side_angstrom": 11.141, "positions_angstrom": {"Hf": [[3.317, 4.698, 6.492], [8.54, 4.423, 9.581], [4.174, 7.22, 4.607], [9.65, 1.144, 8.695], [10.119, 7.428, 5.121], [9.209, 9.828, 2.942], [7.813, 7.757, 0.157], [7.236, 7.037, 3.446], [1.911, 10.815, 8.429], [2.624, 3.231, 9.22], [1.381, 9.851, 5.252], [6.645, 4.399, 5.954], [0.789, 1.966, 6.265], [6.147, 4.369, 1.087], [8.832, 10.147, 6.402], [0.18, 7.744, 10.822], [0.488, 4.502, 0.345], [8.951, 2.045, 1.265], [1.245, 7.545, 2.807], [5.702, 5.723, 9.157], [10.465, 4.527, 3.73], [1.562, 1.26, 3.138], [2.898, 4.198, 2.902], [9.191, 1.835, 4.763], [2.82, 7.6, 8.22], [4.835, 9.501, 10.24]], "O": [[10.74, 9.76, 1.358], [1.63, 2.546, 10.961], [3.196, 5.303, 4.591], [2.139, 9.111, 7.065], [0.72, 3.948, 2.386], [3.97, 4.677, 8.592], [0.638, 7.603, 8.844], [9.692, 3.727, 0.112], [8.972, 5.9, 4.197], [8.565, 0.229, 1.942], [1.635, 5.862, 7.333], [1.752, 8.197, 0.995], [4.792, 4.21, 2.487], [1.962, 0.32, 6.437], [10.637, 9.298, 6.126], [4.528, 0.132, 0.188], [3.94, 6.672, 6.665], [8.843, 10.579, 8.315], [2.264, 10.705, 3.676], [2.132, 2.741, 4.38], [6.774, 11.028, 6.141], [10.642, 3.384, 5.318], [0.39, 6.225, 4.171], [8.763, 11.029, 4.519], [6.138, 5.989, 4.854], [2.984, 1.102, 9.383], [8.37, 2.547, 9.004], [10.024, 4.416, 8.1], [0.087, 6.352, 1.304], [1.146, 4.542, 9.479], [9.77, 1.138, 6.598], [2.335, 8.178, 4.48], [5.51, 7.928, 3.336], [8.17, 8.385, 2.11], [6.702, 9.164, 10.655], [4.196, 2.927, 10.759], [6.582, 4.179, 10.242], [4.818, 7.616, 9.011], [4.765, 8.975, 5.741], [0.157, 0.858, 4.57], [1.965, 0.109, 0.833], [7.151, 2.72, 1.315], [7.358, 8.677, 7.13], [8.451, 8.474, 4.651], [4.881, 5.834, 0.047], [2.167, 3.165, 7.221], [7.22, 6.002, 1.653], [7.037, 5.024, 7.777], [9.899, 0.965, 10.773], [0.519, 1.377, 8.277], [7.593, 6.386, 9.883], [10.411, 5.942, 10.062], [9.529, 8.406, 10.744], [4.318, 8.292, 0.661], [9.342, 2.967, 3.034], [2.913, 9.358, 9.437], [3.124, 6.619, 2.555], [11.009, 8.812, 3.69], [3.166, 2.135, 2.006], [7.699, 2.903, 5.32], [5.168, 10.374, 8.366], [0.493, 10.358, 9.904], [4.919, 3.632, 6.164], [2.5, 4.947, 0.907], [11.1, 1.312, 1.786], [10.179, 6.642, 6.929], [2.476, 6.762, 10.211]], "W": [[0.18, 11.141, 0.422], [3.384, 6.753, 0.624], [5.918, 9.692, 6.887], [3.348, 1.495, 0.273], [0.029, 5.827, 8.255]]}}, "structure_relaxed_by_dft": {"cubic_cell_side_angstrom": 11.075, "positions_angstrom": {"Hf": [[3.338, 4.559, 6.415], [8.5, 4.438, 9.436], [4.126, 7.168, 4.601], [9.562, 1.226, 8.528], [10.058, 7.281, 5.078], [9.102, 9.777, 3.12], [7.752, 7.733, 0.163], [7.156, 6.986, 3.389], [1.907, 10.782, 8.406], [2.694, 3.269, 9.205], [1.288, 9.806, 5.234], [6.697, 4.311, 5.801], [0.724, 2.011, 6.222], [6.042, 4.356, 0.922], [8.626, 9.7, 6.522], [0.213, 7.716, 10.657], [0.51, 4.468, 0.315], [8.853, 2.091, 1.16], [1.237, 7.563, 2.772], [5.75, 5.792, 8.915], [10.376, 4.507, 3.574], [1.548, 1.252, 3.107], [2.878, 4.206, 2.873], [9.143, 1.702, 4.512], [2.811, 7.585, 8.091], [4.781, 9.589, 10.279]], "O": [[10.562, 9.834, 1.489], [1.677, 2.625, 10.939], [3.171, 5.264, 4.555], [2.063, 9.098, 7.051], [0.804, 3.921, 2.325], [4.009, 4.662, 8.522], [0.645, 7.517, 8.674], [9.663, 3.734, 0.095], [8.861, 5.813, 4.136], [8.676, 0.564, 2.523], [1.622, 5.776, 7.172], [1.733, 8.185, 0.933], [4.76, 4.297, 2.399], [1.861, 0.335, 6.412], [10.537, 9.05, 6.151], [4.59, 0.212, 0.344], [3.972, 6.507, 6.649], [8.879, 10.52, 8.252], [2.205, 10.607, 3.636], [2.118, 2.704, 4.416], [6.679, 10.561, 6.302], [10.612, 3.37, 5.093], [0.382, 6.2, 4.064], [8.752, 10.805, 4.839], [6.062, 5.893, 4.748], [3.012, 1.125, 9.425], [8.243, 2.527, 9.101], [10.097, 4.197, 8.055], [0.116, 6.324, 1.246], [1.23, 4.598, 9.431], [9.786, 1.52, 6.546], [2.273, 8.121, 4.503], [5.459, 7.947, 3.388], [8.025, 8.462, 2.112], [6.655, 9.141, 10.55], [4.266, 2.983, 10.821], [6.52, 4.248, 10.029], [4.917, 7.789, 8.695], [4.594, 8.806, 5.914], [0.113, 0.796, 4.501], [1.964, 0.175, 0.872], [7.031, 2.688, 1.149], [7.27, 8.29, 7.302], [8.349, 8.307, 4.655], [4.881, 5.924, 10.96], [2.153, 3.111, 7.255], [7.15, 6.006, 1.548], [7.127, 4.989, 7.62], [9.766, 0.864, 10.694], [0.522, 1.3, 8.351], [7.571, 6.417, 9.751], [10.322, 5.908, 9.916], [9.503, 8.37, 10.747], [4.319, 8.293, 0.702], [9.213, 3.071, 2.865], [2.928, 9.3, 9.393], [3.077, 6.628, 2.531], [10.884, 8.766, 3.697], [3.183, 2.165, 2.07], [7.648, 2.776, 5.111], [5.103, 10.445, 8.424], [0.548, 10.144, 9.944], [4.976, 3.555, 6.113], [2.552, 4.983, 0.84], [11.049, 1.418, 1.69], [10.01, 6.445, 6.874], [2.525, 6.808, 10.058]], "W": [[0.146, 0.005, 0.434], [3.375, 6.75, 0.576], [5.758, 9.312, 7.165], [3.358, 1.536, 0.333], [0.055, 5.724, 8.141]]}}, "run_times": ["melt and quench on the learned potential PET-MAD-S 1.6 (with VASP's single points, to correct its pressure), 2 runs (102 atoms): 9,828 to 10,157 s each on 4 vCPUs (AMD EPYC).", "r²SCAN+rVV10 relaxation in VASP, 6 runs (98 to 102 atoms): 421 to 1,506 s each on 16 vCPUs (AMD EPYC, Intel Xeon).", "r²SCAN response to a field in VASP, 4 runs (98 to 102 atoms): 1,253 to 3,236 s each on 16 vCPUs (AMD EPYC, Intel Xeon).", "r²SCAN+rVV10 force constants in VASP, 4 runs (98 to 102 atoms): 742 to 1,109 s each on 16 vCPUs (AMD EPYC).", "r²SCAN+rVV10 elastic constants in VASP, 6 runs (98 to 102 atoms): 1,043 to 2,907 s each on 16 vCPUs (AMD EPYC, Intel Xeon).", "HSE06 levels in VASP, 4 runs (98 to 102 atoms): 247 to 377 s each on 16 vCPUs (Intel Xeon).", "r²SCAN optical spectrum in VASP, 4 runs (98 to 102 atoms): 633 to 1,374 s each on 16 vCPUs (AMD EPYC, Intel Xeon).", "melt and quench on the learned potential PET-MAD-S 1.6, 4 runs (98 to 102 atoms): 9,633 to 11,331 s each on 4 vCPUs (AMD EPYC).", "r²SCAN response to a field in VASP (again, by damped steps, as the Born charges had missed their sum rule) (102 atoms): 4,124 s on 16 vCPUs (AMD EPYC)."]}